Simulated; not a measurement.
{"formula": "Sr2CoFeO6", "space_group": "Cmmm", "property": "relaxed structure and formation energy", "method": {"name": "r²SCAN+U (U = 2.3 eV on Co and 2.5 eV on Fe)", "program": "dft", "known_error": "On oxides and halides with a U in our tests, it missed measured formation enthalpies by 0.03 eV per atom and volumes by 1% on average. Its competing phases and elements may have used any of our builds. Put on one zero, their energies agreed within 0.13 meV per atom in nine of ten, but about one magnetic run in fifty ended in another state."}, "notes": ["A learned potential took the relaxation's first steps, and DFT finished it. No distortion of lower symmetry was looked for, except any that an order of spins or orbitals brings, so the crystal may be unstable against one.", "The hull is built from a list of measured and predicted phases of these elements, in the same method. Most of those were relaxed by a learned potential and then loosely by DFT, which in a few left the potential's cell as it was.", "The energies of the metals with a U, and of O₂, F₂ and Cl₂, each have a shift that is fitted to measured formation enthalpies.", "The states at the Fermi level are averaged over about 0.1 eV.", "A label such as O1 counts that element's sites, in the structure's order.", "The formation energy is relative to fcc Sr (ferromagnetic in r²SCAN, unlike the real metal; the moments lower that metal by about 8 meV per Sr atom), Co's fitted energy, Fe's fitted energy and O₂'s fitted energy.", "r²SCAN+U can choose the wrong magnetic order, or give one to a crystal that really has none.", "With a U, an order of the d orbitals can distort a crystal far more than it really does."], "caution": "Some of these results are doubtful; see the notes after them.", "structure": {"cell": {"a": 7.562, "b": 7.758, "c": 3.882}, "sites": [["Sr", "4e", 0.25, 0.25, 0], ["Co", "2c", 0.5, 0, 0.5], ["Fe", "2d", 0, 0, 0.5], ["O", "2a", 0, 0, 0], ["O", "2b", 0.5, 0, 0], ["O", "4h", 0.26, 0, 0.5], ["O", "4j", 0, 0.2387, 0.5]], "relaxed_in": "r²SCAN+U (U = 2.3 eV on Co and 2.5 eV on Fe)", "before_relaxation": {"source": "a calculated one from the Materials Project", "space_group": "P4/mmm", "cell": {"a": 5.484, "c": 3.837}, "sites": [["Sr", "2e", 0, 0.5, 0.5], ["Co", "1a", 0, 0, 0], ["Fe", "1c", 0.5, 0.5, 0], ["O", "1b", 0, 0, 0.5], ["O", "1d", 0.5, 0.5, 0.5], ["O", "4j", 0.2485, 0.2485, 0]]}}, "values": {"formation_energy_eV_per_atom": -2.056, "energy_above_hull_meV_per_atom": 39, "band_gap_eV": 0.0, "states_at_fermi_level_per_eV_per_atom": 0.15, "unenhanced_sommerfeld_coefficient_mJ_per_K2_per_mol_of_atoms": 0.36, "density_g_per_cm3": 5.63, "volume_Å3_per_atom": 11.39, "magnetic_order": "ferromagnetic", "kind_of_order_is_decided_in_this_method": true, "net_moment_μB_per_formula_unit": 7.03, "dimensions_of_bonding": 3, "is_polar": false, "nearest_neighbours_Å": {"Co–O": 1.82, "Fe–O": 1.85, "Sr–O": 2.71}, "neighbours": {"Sr": "12 O (8 at 2.71 and 4 at 2.74 Å) [SrO₁₂ cuboctahedron]", "Co": "6 O (2 at 1.82, 2 at 1.94 and 2 at 2.03 Å) [CoO₆ octahedron, uneven bonds]", "Fe": "6 O (2 at 1.85, 2 at 1.94 and 2 at 1.97 Å) [FeO₆ octahedron]", "O1": "2 Fe at 1.94 Å (180° apart) and 4 Sr at 2.71 Å", "O2": "2 Co at 1.94 Å (180° apart) and 4 Sr at 2.71 Å", "O3 and O4": "1 Co at 1.82 to 2.03 Å, 1 Fe at 1.85 to 1.97 Å (Co–O–Fe 180°) and 4 Sr at 2.71 to 2.74 Å"}, "shortest_distances_of_other_pairs_Å": {"Sr–Co": 3.33, "Sr–Fe": 3.33, "Sr–Sr": 3.78, "Co–Fe": 3.78, "Co–Co": 3.88, "Fe–Fe": 3.88}, "lowest_mixture_of_other_formulas": [{"formula": "Sr4Fe3O10", "space_group": "I4/mmm", "share_of_atoms": 0.567, "formation_energy_eV_per_atom": -2.356, "structure_is_from": "Alexandria"}, {"formula": "SrCo3O6", "space_group": "C2", "share_of_atoms": 0.333, "formation_energy_eV_per_atom": -1.619, "structure_is_by_analogy": true}, {"formula": "SrO2", "space_group": "C2/c", "share_of_atoms": 0.1, "formation_energy_eV_per_atom": -2.196, "structure_is_from": "OQMD"}], "energy_above_that_mixture_meV_per_atom": 39}, "measured": ["Measured on SrFe0.5Co0.5O3 (alloy, Pm-3m): saturation moment per atom 0.604 μB.", "Measured on SrFe0.5Co0.5O3 (alloy, Pm-3m): saturation moment per atom 0.6 μB."], "notes_on_the_results": {"notes": ["The crystal's relaxation began in space group P4/mmm with 10 atoms in the primitive cell, and didn't keep that symmetry.", "Through its 12 O, Sr shares faces with 6 Sr, 4 Co and 4 Fe, and corners with 12 Sr. Through its 6 O, Co shares faces with 8 Sr, and corners with 2 Co (Co–O–Co 180°) and 4 Fe. Through its 6 O, Fe shares faces with 8 Sr, and corners with 4 Co and 2 Fe (Fe–O–Fe 180°).", "Another structure of this formula, one from the Materials Project in space group I4/mmm, lies 7 meV per atom below the crystal. That structure has a formation energy of −2.062 eV per atom and 11.4 Å³ per atom, and is listed with 10 atoms in its primitive cell. On its own mesh of k-points, that structure's gap is zero in r²SCAN+U (a full calculation may find another magnetic order, and a gap that differs by about 1 eV).", "The SrO₂ in the mixture lies 9 meV per atom below a measured form, which is in space group I4/mmm (COD 1010114).", "Occupations of the d shells' natural orbitals, out of 1 for each spin, with U = 2.3 eV on Co and 2.5 eV on Fe: Co, majority 1.00 × 3, 0.92, 0.84 and minority 1.00, 0.39, 0.31, 0.25, 0.23; Fe, majority 1.00 × 3, 0.90, 0.81 and minority 0.32, 0.26, 0.20 × 2, 0.16.", "The electrons with a U may settle in several states, and this is the lowest that a search found in this cell. The orbitals with a U have less symmetry than the starting structure, and the atoms were free to follow.", "Its electrons could fill whole bands, but these overlap the next by at least 1.26 eV.", "The crystal comes out as a metal with its U, which suits insulators: a U favours moments, and an order of charges or orbitals that would open a gap can be missed."]}, "run_times": {"relaxation_and_ground_state": ["The learned potential PET-OMat, first guess at the structure, which DFT may not use (10 atoms): 9 s on 4 vCPUs (AMD EPYC).", "r²SCAN+U single point, 2 runs (10 atoms): 23 s (72 k-points, spin-polarised) and 23 s (160 k-points, light settings) on 4 vCPUs (Intel Xeon).", "r²SCAN+U search for the lowest filling of the orbitals, 3 runs (10 atoms, 36 k-points, spin-polarised, light settings): 15 s to 7.5 min each on 4 vCPUs (Intel Xeon), summing to 11 min.", "r²SCAN+U single point, 28 runs (spin-polarised): from 11 s (10 atoms, 72 k-points) to 34 s (20 atoms, 80 k-points, light settings) on 4 vCPUs (Intel Xeon), summing to 9.8 min.", "r²SCAN+U single point, 7 runs (spin-polarised): from 7 s (20 atoms, 90 k-points, light settings) to 79 s (40 atoms, 224 k-points) on 16 vCPUs, summing to 3.2 min.", "r²SCAN+U relaxation, 8 runs (spin-polarised): from 9 s (10 atoms, 350 k-points, 5 steps) to 54 s (40 atoms, 96 k-points, 6 steps) on 16 vCPUs, summing to 4.3 min.", "r²SCAN+U single point with band energies, 2 runs (10 atoms, 896 k-points, spin-polarised): 15 s (bands at 8 k-points) and 25 s (bands at 283 k-points) on 16 vCPUs.", "Together these used 3.6 vCPU-hours."]}}